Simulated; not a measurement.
{"formula": "CdGeO3", "space_group": "R-3", "property": "surface energy and band edges", "of": {"face": "(1 0 -1 1)", "termination": "O, with Ge at 0.53 Å beneath it as cut"}, "method": {"name": "r²SCAN on a slab, with HSE06 for the band edges that are marked so", "program": "dft", "known_error": "In our tests on ten faces, ionisation energies were on average 0.4 eV off in HSE06 and 0.8 in r²SCAN, and up to 1.1 and 1.7 too low (MgO), and seven faces' affinities 0.3 and 0.4 eV off on average, and up to 0.9 and 1.2; the surface energy is untested."}, "notes": ["The band edges are the crystal's own, and leave out the face's states in the gap.", "The cut breaks 15.0 Ge–O (1.89 to 1.94 Å) and 7.5 Cd–O (2.47 Å) bonds per nm², for the two new faces together.", "The slab is bare and stoichiometric. A learned potential (PET-OMat) chose its cut and starting positions, from which r²SCAN relaxed it, with its middle held. A reconstruction may have been missed.", "The remaining notes are on the crystal's structure and ground state.", "The measured crystal that matches it was made under high pressure, and may be only metastable at normal pressure.", "A real form can lie above another if it is made at high pressure or temperature. DFT can also misrank two forms, as r²SCAN puts rutile above anatase, and hcp Co above bcc.", "The gap of an oxide of Zn, Cd, In or tetravalent Sn in r²SCAN is often half the real one."], "caution": "Some of these results are doubtful; see the notes after them.", "structure": {"cell": {"a": 5.111, "c": 15.016}, "sites": [["Cd", "6c", 0, 0, 0.1336], ["Ge", "6c", 0, 0, 0.3405], ["O", "18f", 0.0103, 0.3933, 0.929]], "relaxed_in": "r²SCAN", "starting_structure": "a measured one from the Crystallography Open Database", "slab": {"atoms": 50, "thickness_A": 21.2, "surface_cell": {"a": 5.11, "b": 5.81, "gamma": 116.1}}}, "values": {"surface_energy_J_per_m2": 0.98, "ionisation_energy_eV": 8.13, "electron_affinity_eV": 5.82, "ionisation_energy_hse06_eV": 8.91, "electron_affinity_hse06_eV": 5.55, "gap_at_face_eV": 2.16, "filled_surface_states_above_valence_top_eV": 0.15, "tensile_surface_stress_averaged_over_directions_N_per_m": 0.5, "outer_atoms_move_out_from_slab_middle_A": {"O": 0.15}}, "ground_state": {"method": "r²SCAN", "program": "dft", "energy_above_hull_meV_per_atom": 12, "magnetic_order": "none"}, "notes_on_the_results": {"notes": ["The surface stress isn't converged with thickness: a thinner slab gives 0.2 N/m.", "The remaining notes are on the crystal's structure and ground state.", "Another structure of this formula, one from the Materials Project in space group I4_1/a, lies 7 meV per atom below the crystal."]}, "run_times": {"this_property": ["The learned potential PET-OMat, first guess at the structure, which DFT may not use (10 atoms): 11 s on 4 vCPUs (AMD EPYC).", "The learned potential PET-OMat, screening and relaxations of candidate slabs, 3 runs (at most 128 atoms): from 34 s (1 face) to 7.8 min (14 faces) on 16 vCPUs (AMD EPYC), summing to 10 min.", "r²SCAN relaxation in a fixed cell (30 atoms, 16 k-points, cell with vacuum, 4 steps): 31 s on 4 vCPUs (Intel Xeon Platinum 8488C).", "r²SCAN relaxation in a fixed cell, 4 runs (cell with vacuum): from 10 s (40 atoms, 16 k-points, 2 steps) to 73 s (50 atoms, 12 k-points, 4 steps) on 16 vCPUs (Intel Xeon), summing to 2.4 min.", "r²SCAN relaxation in a fixed cell (30 atoms, 12 k-points, cell with vacuum, 7 steps): 4 s on one H100 GPU.", "r²SCAN single point, 9 runs: from 10 s (10 atoms, 112 k-points) to 50 s (30 atoms, 16 k-points, cell with vacuum) on 4 vCPUs, summing to 3.1 min.", "r²SCAN single point, 3 runs (16 k-points, cell with vacuum): from 21 s (30 atoms) to 24 s (50 atoms) on 16 vCPUs, summing to 66 s.", "r²SCAN single point with band energies, 3 runs (16 k-points, cell with vacuum): from 16 s (40 atoms, bands at 14 k-points) to 1.7 min (50 atoms, bands at 38 k-points) on 16 vCPUs (Intel Xeon), summing to 3.0 min.", "r²SCAN single point with band energies, 2 runs (10 atoms, bands at 1 k-point): 5 s (4×4×4 k-mesh) and 6 s (98 k-points) on 4 vCPUs (Intel Xeon).", "HSE06 single point with band energies (10 atoms, 98 k-points, bands at 2 k-points): 16 s on 16 vCPUs (Intel Xeon).", "HSE06 single point, 3 runs (30 atoms, 9 k-points, cell with vacuum): 58 to 75 s each on 16 vCPUs (Intel Xeon), summing to 3.4 min.", "Together these used 5.7 vCPU-hours and 4 s of an H100.", "These runs were for 3 cuts of its faces together."]}}